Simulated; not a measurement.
{"formula": "La2Pd2O5", "space_group": "P4_2/m", "property": "large polarons", "method": {"name": "r²SCAN, by Fröhlich's model and Feynman's solution of it, from the band masses, the Born charges and the vibrations at Γ", "program": "dft", "known_error": "In our tests on six simple semiconductors and halides, the electrons' coupling lay within 20% of the value that follows from measurements in five (listed by Devreese, arXiv:cond-mat/0004497) and was half of it in CuCl (whose measured phonon we took from memory), and holes, edges of d or f bands and compounds of Pb, Bi or Po weren't tested."}, "notes": ["Masses are in electron masses, at the polar phonons' energy from each band edge, and α is the Fröhlich coupling. The model leaves out short-range forces, which can trap a carrier whatever its α.", "Here k is in the reciprocal vectors of the cell that is given.", "The remaining notes are on the crystal's structure and ground state.", "In our tests on compounds of Rh, Ir, Pd, Pt or Au with oxygen or a halogen, the gap in r²SCAN was typically 30 to 50% narrower than HSE06's, which may itself be too wide."], "caution": "Some of these results are doubtful; see the notes after them.", "structure": {"cell": {"a": 6.711, "c": 5.625}, "sites": [["La", "4j", 0.1078, 0.2632, 0], ["Pd", "4j", 0.4052, 0.6898, 0], ["O", "2e", 0, 0, 0.25], ["O", "8k", 0.2018, 0.5944, 0.2423]], "relaxed_in": "r²SCAN", "starting_structure": "a measured one from the Crystallography Open Database"}, "values": {"electron_frohlich_coupling": 2.12, "electron_polaron_binding_meV": 94, "electron_polaron_mass_m_e": 2.1, "hole_frohlich_coupling": null, "hole_polaron_binding_meV": null, "hole_polaron_mass_m_e": null, "mean_longitudinal_polar_phonon_meV": 43}, "ground_state": {"method": "r²SCAN", "program": "dft", "energy_above_hull_meV_per_atom": 0, "magnetic_order": "none"}, "notes_on_the_results": {"notes": ["ε∞ is 6.57 and ε₀ is 17.6, and 1/ε∞ − 1/ε₀, as a mean over directions, is 0.0969. The longitudinal polar modes that screen most lie between 18 and 72 meV. One mean stands for them only roughly.", "Electrons, at Γ: the conductivity mass is 1.4, and α uses ⟨√m⟩² = 1.4. Summed over the polar modes, α is 2.12, and with a mean phonon of 43 meV the length √(ħ/2mω) is 8.1 Å. The polaron is bound by 93.5 meV, and its mass is 2.1.", "Holes, at a point near k = (0.44, 0.22, 0): the conductivity mass is 4.1, and α uses ⟨√m⟩² = 4.5. Summed over the polar modes, α is 3.95, and with a mean phonon of 43 meV the length √(ħ/2mω) is 4.4 Å. The polaron is bound by 180 meV, and its mass is 15. With the band's anisotropy, the coupling adds to the polaron's mass, to first order, as α = 5.44 would in a round band. By direction and band, the masses run from about 2.0 to 25 or more, so one mass stands for them only roughly. So heavy a carrier, with so short a length, may really be a small polaron, which this model doesn't describe. The band is no ellipsoid, and by a rough estimate its warping could change the polaron's mass by over a fifth. None of these numbers for the holes counts as a value, since in some directions their band turns back short of the energy at which its mass is fitted, so that the fitted masses jump from one direction to the next.", "Each band within 0.12 eV of an edge is calculated out to 0.4 Å⁻¹ from it, and interpolated smoothly between the calculated directions. The conductivity mass is from the carriers' mean squared speed in those bands, by Boltzmann's weights. Their kT is set to two fifths of the phonons' energy, so that a parabolic band's current would be carried at that energy.", "For the coupling and the range of masses, a band is taken as a parabola in each direction, which understates α and the polaron's mass where it flattens further out. Where it doesn't reach the phonons' energy, the parabola is fitted where it comes nearest to that, and is rough. In the coupling, a split-off band counts by its Boltzmann factor at 300 K, or is left out if it's over 0.04 eV away and flat in some direction. A polaron's mass is the conductivity mass times the factor that Feynman's whole solution gives for the ellipsoid that best fits its band.", "With so narrow a calculated gap, ε∞ and a light band's mass can be far off, and the polarons' values with them."]}, "run_times": {"this_property": ["r²SCAN DFPT Γ-point phonons, permittivity and Born charges with their ground state (18 atoms, 54 k-points, further k-points of its own for the field's response): 55 s on 16 vCPUs (AMD EPYC).", "r²SCAN single point with band energies, 2 runs (18 atoms, 36 k-points): 8 s (bands at 49 k-points) and 15 s (bands at 197 k-points) on 16 vCPUs (AMD EPYC).", "r²SCAN single point with band energies (18 atoms, 36 k-points, bands at 1 k-point): 11 s on 4 vCPUs (AMD EPYC).", "Together these used 22 vCPU-minutes."]}}